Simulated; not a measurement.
{"formula": "AuZn2Ga8", "space_group": "C2/m", "property": "orbital make-up of the electronic states", "method": {"name": "r²SCAN, with Löwdin's projections of the states", "program": "our DFT code", "known_error": "In our tests on 61 crystals, our DFT code and VASP agreed within 0.05 eV on a centre and 1 point on a share nine times in ten, but another choice of orbitals often changes a share by 10 to 60% of itself, and typically moves a centre by 0.1 eV, or by 0.3 for an early metal's d and 0.7 for a metal's p."}, "notes": ["Our DFT code projects the states on free atoms' orbitals, made orthogonal by Löwdin's method, and our own script averages over energy, so counts and shares are approximate.", "A shell's centre is the mean energy of the middle 80% of its filled states, over all its element's atoms, and its marks are the means around their 10% and 90% points. Its count includes its share of the bonds, so a formally empty shell has one too.", "In our tests against measurement (in arXiv:1505.05245 and arXiv:2007.11150), r²SCAN put the d states of Zn and Cd 1.6 to 3.2 eV too high.", "Energies are from the Fermi level, and states are counted down to −12 eV, or −17 for Zn 3d, Ga 4s and Ga 4p. A shell may have gaps between its marks, so its centre is a mean and needn't be a level. Weight in a distant band can pull a mark far out, and the centre too.", "Densities of states are of both spins, and are converged to about 5%, except beside narrow peaks and in dips. Those at the Fermi level are averaged over about 0.1 eV, so beside a steep edge they take in its tail.", "The rest of the states lies in shells that aren't named, such as most elements' outer s, or in no orbital, as between the atoms. Most metals' empty p shells aren't projected on, so their neighbours' counts and shares take in part of that weight.", "These states are calculated without spin–orbit coupling, which would split Au 5d."], "values": {"filled_shells": {"Au 5d": {"electrons_per_atom": 9.5, "centre_eV": -5.8, "lower_mark_eV": -7.3, "upper_mark_eV": -4.1}, "Zn 3d": {"electrons_per_atom": 10.0, "centre_eV": -7.97, "lower_mark_eV": -8.4, "upper_mark_eV": -7.3}, "Ga 4s": {"electrons_per_atom": 1.2, "centre_eV": -6.1, "lower_mark_eV": -10.2, "upper_mark_eV": -1.6}, "Ga 4p": {"electrons_per_atom": 2.1, "centre_eV": -3.95, "lower_mark_eV": -8.9, "upper_mark_eV": -0.7}}, "states_at_the_fermi_level_per_eV_per_atom": 0.28, "mean_states_per_eV_per_atom_in_ranges_from_the_fermi_level": {"−1.5 to 0 eV": 0.33, "−0.3 to 0 eV": 0.29, "0 to 0.3 eV": 0.26, "0 to 1.5 eV": 0.32}, "shares_at_the_fermi_level_percent": {"Ga 4p": 67, "Ga 4s": 20, "Au 5d": 3, "Zn 3d": 1, "the rest": 10}, "states_at_the_fermi_level_per_eV_per_atom_of_its_element": {"Au 5d": 0.076, "Zn 3d": 0.008, "Ga 4s": 0.074, "Ga 4p": 0.26}}, "structure": {"cell": {"a": 10.662, "b": 8.256, "c": 4.741, "beta": 101.98}, "sites": [["Au", "2a", 0, 0, 0], ["Zn", "4i", 0.1274, 0, 0.5651], ["Ga", "4i", 0.2512, 0, 0.151], ["Ga", "4i", 0.373, 0, 0.7183], ["Ga", "8j", 0.0648, 0.2872, 0.778]], "relaxed_in": "r²SCAN", "starting_structure": "a calculated one from the Alexandria database"}, "ground_state": {"method": "r²SCAN", "program": "our DFT code", "energy_above_hull_meV_per_atom": 105, "magnetic_order": "none"}, "notes_on_the_results": {"notes": ["Within 1.5 eV of the Fermi level the density of states, per eV and atom and averaged over about 0.1 eV, is highest (0.41) at the upper end of that range. Within 1.5 eV of the Fermi level it is lowest (0.25) at +0.20 eV."]}, "run_times": {"this_property": ["Our DFT code, r²SCAN single point with density of states (11 atoms, 288 k-points, 1,400-point k-mesh for the density of states): 26 s on 16 vCPUs (AMD EPYC)."]}}